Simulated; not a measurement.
{"formula": "Co2(AsO4)Cl", "space_group": "P2_1/m", "property": "magnetic ground state among collinear orders", "method": {"name": "r²SCAN+U (U = 2.3 eV on Co)", "program": "dft", "known_error": "On oxides and halides with a U in our tests, it told rightly whether a magnet has a net moment or is an antiferromagnet in 158 of 184, missed measured ordered moments by 0.3 μB on average, and gave an order to 10 of 11 that really have none. Its competing phases and elements may have used one too. Put on one zero, their energies agreed within 0.13 meV per atom in nine of ten, but about one magnetic run in fifty ended in another state."}, "notes": ["The moments are spins alone, and a site's is that within a sphere whose radius is about 0.4 of its atom's shortest bond.", "A label such as Co1 counts that element's sites, in the structure's order.", "In our tests on oxides, the gap in r²SCAN with a U missed measured ones by 0.5 eV on average, and was about as often too wide as too narrow."], "caution": "Some of these results are doubtful; see the notes after them.", "values": {"magnetic_order": "antiferromagnetic", "kind_of_order_is_decided_in_this_method": true, "net_moment_μB_per_formula_unit": 0.0, "site_moments_μB": {"Co1": [2.59, -2.59], "Co2": [2.52, -2.52], "O1": [0.04, -0.04], "O2": [0.03, -0.03], "Cl": [0.06, -0.06]}, "list_of_orders": [{"order": "the ground state's order (spins opposed in all of the Co1–Co2 pairs at 2.99 Å, none at 4.09 Å, none of the Co2–Co2 pairs at 4.85 Å and all at 4.98 Å)", "energy_meV_per_magnetic_atom": -13.4}, {"order": "spins opposed in half of the Co1–Co2 pairs at 2.99 Å, half at 4.09 Å, all of the Co2–Co2 pairs at 4.85 Å and all at 4.98 Å", "energy_meV_per_magnetic_atom": -12.6}, {"order": "spins opposed in none of the Co1–Co2 pairs at 2.99 Å, all at 4.09 Å, none of the Co2–Co2 pairs at 4.85 Å and all at 4.98 Å", "energy_meV_per_magnetic_atom": -11.9}, {"order": "parallel spins", "energy_meV_per_magnetic_atom": 0}]}, "structure": {"cell": {"a": 4.979, "b": 6.672, "c": 6.791, "beta": 90.77}, "sites": [["Co", "2a", 0, 0, 0], ["Co", "2e", 0.3485, 0.25, 0.2649], ["As", "2e", 0.4928, 0.25, 0.7622], ["O", "2e", 0.2451, 0.25, 0.9396], ["O", "2e", 0.33, 0.25, 0.5494], ["O", "4f", 0.3079, 0.5468, 0.1989], ["Cl", "2e", 0.8352, 0.25, 0.2424]], "relaxed_in": "r²SCAN+U (U = 2.3 eV on Co)", "starting_structure": "a measured one from the Crystallography Open Database"}, "ground_state": {"method": "r²SCAN+U", "program": "dft", "energy_above_hull_meV_per_atom": 0}, "notes_on_the_results": {"notes": ["By their coarse meshes of k-points, the list's energies can be several meV off.", "Spins are opposed in all of the Co1–Co2 pairs at 2.99 Å and in none of the Co1–Co1 pairs at 3.34 Å. The spins form (101) layers 0.9 to 1.5 Å apart, three up and three down. The pairs that Cl bridges at over 140° are Co–Cl–Co at 4.98 Å (173°), all opposed.", "This is the lowest state found from 15 collinear starts. The list's distances and energies, per Co, are from rougher runs with fewer k-points, on the structure relaxed from parallel spins. With the full k-points, and relaxed only where that promised a gain, this state lies 13.4 meV per Co below parallel spins. Relaxing this order promised next to no gain, so its structure is the one to which the parallel start relaxed. The list leaves out further states, from −11.8 up.", "The electrons with a U may settle in several states, and this is the lowest that a search found in this cell."]}}